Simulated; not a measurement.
{"formula": "VC10O6N3H8", "space_group": "C2", "property": "electric field gradients and quadrupole couplings", "method": {"name": "r²SCAN+rVV10", "program": "dft", "known_error": "In our tests on 74 crystals, 83 quadrupole couplings of various elements lay typically 10% from the measured ones, and within 25% four times in five, though small ones can be far off."}, "notes": ["The gradients are for atoms at rest. Vzz is the tensor's principal value of largest size. A coupling is the size of eQVzz/h, for the isotope's tabulated quadrupole moment Q (Stone, IAEA, INDC(NDS)-0833, 2021). A site's number counts its element's sites in the structure's order.", "Our tests had no ²H, and no ¹⁴N in a molecule. Where water or a CH₃, NH₃ or NH₄ group turns, a measured coupling is an average, and can be far smaller.", "The remaining notes are on the crystal's structure and ground state.", "In a crystal of molecules, the gap in r²SCAN+rVV10 was typically 35 to 45% narrower than by G₀W₀ in our tests."], "caution": "Some of these results are doubtful; see the notes after them.", "structure": {"cell": {"a": 9.248, "b": 12.261, "c": 6.331, "beta": 131.18}, "sites": [["V", "2a", 0, -0.003, 0], ["C", "2a", 0, 0.389, 0], ["C", "2b", 0, 0.8152, 0.5], ["C", "4c", 0.0433, 0.6438, 0.4451], ["C", "4c", 0.0732, 0.2196, 0.9051], ["C", "4c", 0.0745, 0.3327, 0.8987], ["C", "4c", 0.1503, 0.1402, 0.8201], ["O", "4c", 0.1221, 0.0394, 0.85], ["O", "4c", 0.1728, 0.9224, 0.2607], ["O", "4c", 0.2313, 0.168, 0.7358], ["N", "2a", 0, 0.1674, 0], ["N", "4c", 0.068, 0.7511, 0.4131], ["H", "2a", 0, 0.4774, 0], ["H", "2b", 0, 0.9032, 0.5], ["H", "4c", 0.092, 0.5783, 0.3926], ["H", "4c", 0.1295, 0.7804, 0.3366], ["H", "4c", 0.1342, 0.3739, 0.8195]], "relaxed_in": "r²SCAN+rVV10", "starting_structure": "a measured one from the Crystallography Open Database"}, "values": {"sites": {"V": {"Vzz_1e21_V_per_m2": 5.41, "asymmetry": 0.11, "Vzz_axis": "at 89° to its shortest bond (to O)", "isotope": "51V", "quadrupole_coupling_size_MHz": 6.8, "highest_NQR_line_MHz": 1.46}, "C1": {"Vzz_1e21_V_per_m2": 4.02, "asymmetry": 0.07}, "C2": {"Vzz_1e21_V_per_m2": -2.43, "asymmetry": 0.28}, "C3": {"Vzz_1e21_V_per_m2": -2.7, "asymmetry": 0.25}, "C4": {"Vzz_1e21_V_per_m2": 2.52, "asymmetry": 0.92}, "C5": {"Vzz_1e21_V_per_m2": 3.72, "asymmetry": 0.25}, "C6": {"Vzz_1e21_V_per_m2": 3.32, "asymmetry": 0.63}, "O1": {"Vzz_1e21_V_per_m2": 11.1, "asymmetry": 0.49, "isotope": "17O", "quadrupole_coupling_size_MHz": 6.88, "highest_NQR_line_MHz": 1.98}, "O2": {"Vzz_1e21_V_per_m2": 3.71, "asymmetry": 1.0, "isotope": "17O", "quadrupole_coupling_size_MHz": 2.3, "highest_NQR_line_MHz": 0.608}, "O3": {"Vzz_1e21_V_per_m2": -14.4, "asymmetry": 0.11, "isotope": "17O", "quadrupole_coupling_size_MHz": 8.94, "highest_NQR_line_MHz": 2.68}, "N1": {"Vzz_1e21_V_per_m2": -5.84, "asymmetry": 0.17, "isotope": "14N", "quadrupole_coupling_size_MHz": 2.89, "highest_NQR_line_MHz": 2.29}, "N2": {"Vzz_1e21_V_per_m2": 2.93, "asymmetry": 0.98, "isotope": "14N", "quadrupole_coupling_size_MHz": 1.45, "highest_NQR_line_MHz": 1.44}, "H1": {"Vzz_1e21_V_per_m2": 2.8, "asymmetry": 0.05, "isotope": "2H", "quadrupole_coupling_size_MHz": 0.194, "highest_NQR_line_MHz": 0.148}, "H2": {"Vzz_1e21_V_per_m2": 2.74, "asymmetry": 0.1, "isotope": "2H", "quadrupole_coupling_size_MHz": 0.189, "highest_NQR_line_MHz": 0.147}, "H3": {"Vzz_1e21_V_per_m2": 2.94, "asymmetry": 0.06, "isotope": "2H", "quadrupole_coupling_size_MHz": 0.203, "highest_NQR_line_MHz": 0.156}, "H4": {"Vzz_1e21_V_per_m2": 2.96, "asymmetry": 0.08, "isotope": "2H", "quadrupole_coupling_size_MHz": 0.205, "highest_NQR_line_MHz": 0.157}, "H5": {"Vzz_1e21_V_per_m2": 2.7, "asymmetry": 0.04, "isotope": "2H", "quadrupole_coupling_size_MHz": 0.186, "highest_NQR_line_MHz": 0.142}}}, "ground_state": {"method": "r²SCAN+rVV10", "program": "dft", "energy_above_hull_meV_per_atom": 183, "magnetic_order": "none"}, "notes_on_the_results": {"notes": ["By Löwdin's projections, V's d orbitals hold 3.30 electrons, and dxy + dx²−y² − (dxz + dyz)/2 − dz² is +0.25, with z along the axis of Vzz. These counts move charge from anions to cations, so they compare only between sites with like neighbours, and to about 0.03 electron. A positive imbalance makes Vzz more positive, but uneven p orbitals, which aren't counted, often outweigh it.", "Where the asymmetry is near 1, Vzz's sign and axis say little.", "The remaining notes are on the crystal's structure and ground state.", "Its volume ends 6% smaller than in the measured structure from which it began. The calculation leaves out thermal and zero-point expansion."]}, "run_times": {"this_property": ["r²SCAN+rVV10 single point with electric field gradients (28 atoms, 144 k-points): 14 s on 16 vCPUs (AMD EPYC).", "r²SCAN+rVV10 single point (28 atoms, 144 k-points): 20 s on 16 vCPUs (AMD EPYC).", "Together these used 9.1 vCPU-minutes."]}}